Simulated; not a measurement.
{"material": "amorphous Hf₅₀Si₃₇La₁₃ oxynitride with 13% N", "family": "amorphous high-κ oxides", "design": {"base": "Hf", "second": "La", "second_percent": 13, "third": "Si", "third_percent": 37, "fourth": null, "fourth_percent": 0, "nitrogen": 13}, "nominal_atomic_percent": {"Hf": 17.75, "La": 4.62, "N": 8.39, "O": 56.12, "Si": 13.14}, "method": "The learned potential PET-MAD-S 1.6 cooled 6 melts of about 100 atoms (starting temperature 4300 to 4500 K) at 95 to 99 K/ps, with its pressure corrected to DFT's, to 45% of their starting temperature, and then to 300 K in a few ps. r²SCAN+rVV10 then relaxed each glass's atoms and volume at 0 K. Springs kept the hot anions from pairing. So fast a quench leaves more disorder than a real glass has, and the composition may really crystallise or unmix. VASP then calculated the cells in r²SCAN+rVV10 at one k-point, without spin. A cell counts as relaxed if no force is over 0.15 eV/Å. A learned potential proposes how the ions follow a strain or a field, and directions in which it slides are pinned. That can leave one cell's modulus a fifth too high. The moduli are Voigt's averages, an upper bound. Neighbours are counted within 1.32 times the cation's usual distance to its three nearest anions, and their means are over the cations. The mean bond length averages each kind of bond's median. The formation energy is from the elements' crystals and molecules, whose runs had their own cutoff and k-meshes, with no correction. The electrons' responses are plain r²SCAN's. The spectrum is of independent electrons on a finer mesh, with the empty bands raised by HSE06's shift. Tauc's line is fitted where α is 30,000 to 200,000 per cm, and no gap is given where it ends well below the cells' lowest transitions. The index is at 633 nm, from ε∞ in a finite field, with that spectrum's dispersion.", "check_against_measurements": {"summary": "Against measurements on dense films and bulk glasses of oxides and oxynitrides, this method's mean error, and its root-mean-square error in a change, were: density 1% low and 5% (45 cases); Young's modulus 18% low and 21% (29 cases); index 1% high and 3% (34 cases); dielectric constant κ 3% low and 37% (76 cases); Tauc gap 13% low and 23% (31 cases, and 1 with no value). Over amorphous materials of all sorts, they were 1% high and 2% for 50 bond lengths, and 1% high and 13% for 53 coordination numbers. No formation energy or thermal conductivity was compared.", "properties": {"density": {"bar": "met", "least_change_taken_as_resolved": "12%"}, "Young's modulus": {"bar": "missed, with an error in a change of 21% (23% among films), against a bar of 11% and 64% for predicting no change", "least_change_taken_as_resolved": "26%"}, "refractive index": {"bar": "missed, with an error in a change of 4.1% among films, against a bar of 3.5% and 19% for predicting no change", "least_change_taken_as_resolved": "7%"}, "dielectric constant κ": {"bar": "missed, with an error in a change of 37% (45% among films), against a bar of 15% and 90% for predicting no change", "least_change_taken_as_resolved": "57%"}, "Tauc gap": {"bar": "missed, with an error in a change of 23%, against a bar of 9% and 39% for predicting no change", "least_change_taken_as_resolved": "26%"}, "mean bond length": {"bar": "missed, with an error in a change of 2.7% among films, against a bar of 2% and 22% for predicting no change", "least_change_taken_as_resolved": "4%"}, "mean coordination number": {"bar": "missed, with an error in a change of 13% (15% among films), against a bar of 10% and 69% for predicting no change", "least_change_taken_as_resolved": "17%"}}}, "density_g_per_cm3": {"mean": 6.566, "standard_error": 0.073, "cells": 6}, "youngs_modulus_gpa": {"mean": 112.147, "standard_error": 4.438, "cells": 6}, "refractive_index": {"mean": 1.953, "standard_error": 0.013, "cells": 4}, "static_dielectric_constant": {"mean": 13.706, "standard_error": 0.512, "cells": 4}, "tauc_gap_ev": {"mean": 4.497, "standard_error": 0.056, "cells": 4}, "mean_coordination": {"mean": 5.476, "standard_error": 0.073, "cells": 6}, "mean_bond_length_angstrom": {"mean": 2.06, "standard_error": 0.01, "cells": 6}, "formation_energy_ev_per_atom": {"mean": -3.167, "standard_error": 0.012, "cells": 6}, "reuss_lower_bound_on_youngs_modulus_gpa": 98.328, "neighbours": {"Hf": {"N": {"number": 0.953, "median_distance_angstrom": 2.12}, "O": {"number": 5.085, "median_distance_angstrom": 2.107}}, "La": {"N": {"number": 0.714, "median_distance_angstrom": 2.559}, "O": {"number": 6.679, "median_distance_angstrom": 2.522}}, "N": {"Hf": {"number": 2.02, "median_distance_angstrom": 2.12}, "La": {"number": 0.4, "median_distance_angstrom": 2.559}, "Si": {"number": 1.1, "median_distance_angstrom": 1.704}}, "O": {"Hf": {"number": 1.609, "median_distance_angstrom": 2.107}, "La": {"number": 0.558, "median_distance_angstrom": 2.522}, "Si": {"number": 0.773, "median_distance_angstrom": 1.64}}, "Si": {"N": {"number": 0.705, "median_distance_angstrom": 1.704}, "O": {"number": 3.321, "median_distance_angstrom": 1.64}}}, "spectrum": {"note": "Near and below the gap it includes the defect states that so fast a quench leaves.", "photon_energy_ev": [3.5, 4.0, 4.5, 5.0, 5.5, 6.0, 6.5, 7.0, 7.5], "epsilon_2": [0.0, 0.0, 0.033, 0.149, 0.6, 1.145, 1.8, 2.586, 3.25]}, "notes_on_the_results": {"remarks": ["HSE06's highest filled and lowest empty levels at Γ, which may be a defect's, lie 4.78, 4.32, 3.59, 4.27 eV apart in the cells. It puts the six levels on each side of the gap 1.02 eV further apart, on average, than r²SCAN does.", "Tauc's line is fitted to the cells' mean r²SCAN spectrum of independent electrons, raised by that much, where α is 30,000 to 200,000 cm⁻¹. α first reaches 10,000 cm⁻¹ at 4.85 eV and 100,000 cm⁻¹ at 5.75 eV.", "The cells' own indices are 1.955, 1.963, 1.978, 1.916, and those cells' mean density is 6.514 g/cm³."]}, "run_times": ["melt and quench on the learned potential PET-MAD-S 1.6 (with VASP's single points, to correct its pressure), 6 runs (96 to 104 atoms): 10,088 to 12,034 s each on 4 vCPUs (AMD EPYC).", "r²SCAN+rVV10 relaxation in VASP, 6 runs (96 to 104 atoms): 587 to 8,199 s each on 16 vCPUs (AMD EPYC, Intel Xeon).", "r²SCAN response to a field in VASP, 4 runs (96 to 104 atoms): 1,869 to 2,822 s each on 16 vCPUs (AMD EPYC).", "r²SCAN+rVV10 force constants in VASP, 4 runs (96 to 104 atoms): 515 to 1,777 s each on 16 vCPUs (AMD EPYC, Intel Xeon).", "r²SCAN+rVV10 elastic constants in VASP, 6 runs (96 to 104 atoms): 830 to 3,437 s each on 16 vCPUs (AMD EPYC, Intel Xeon).", "HSE06 levels in VASP, 4 runs (96 to 104 atoms): 299 to 462 s each on 16 vCPUs (AMD EPYC).", "r²SCAN optical spectrum in VASP, 4 runs (96 to 104 atoms): 870 to 1,578 s each on 16 vCPUs (AMD EPYC)."]}